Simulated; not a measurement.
{"formula": "Sr3Cu2Ga2", "space_group": "Pbcm", "property": "magnetic ground state among collinear orders", "method": {"name": "r²SCAN", "program": "dft", "known_error": "On metals with no moment on V to Ni or in an f shell in our tests, it told rightly whether a magnet has a net moment or is an antiferromagnet in 4 of 7, gave moments to 7 of 18 that have no magnetic order, and made weak magnets' moments several times too large. Its competing phases and elements may have used any of our builds. Put on one zero, their energies agreed within 0.13 meV per atom in nine of ten, but about one magnetic run in fifty ended in another state."}, "notes": ["The moments are spins alone, and a site's is that within a sphere whose radius is about 0.4 of its atom's shortest bond.", "A label such as Ga2 counts that element's sites, in the structure's order.", "The polarisation is averaged over about 0.1 eV."], "caution": "Some of these results are doubtful; see the notes after them.", "values": {"magnetic_order": "ferromagnetic", "kind_of_order_is_decided_in_this_method": false, "net_moment_μB_per_formula_unit": 0.18, "magnetisation_T": 0.012, "site_moments_μB": {"Ga2": 0.04}, "spin_polarisation_at_fermi_level_percent": 6, "list_of_orders": [{"order": "parallel spins", "energy_meV_per_magnetic_atom": 0}, {"order": "no moments", "energy_meV_per_magnetic_atom": 3.2}]}, "structure": {"cell": {"a": 6.019, "b": 8.555, "c": 13.738}, "sites": [["Sr", "4d", 0.1584, 0.2385, 0.25], ["Sr", "8e", 0.3649, 0.613, 0.6011], ["Cu", "8e", 0.1079, 0.5267, 0.0845], ["Ga", "4c", 0.1199, 0.25, 0], ["Ga", "4d", 0.3116, 0.586, 0.25]], "relaxed_in": "r²SCAN", "starting_structure": "a calculated one from the Alexandria database"}, "ground_state": {"method": "r²SCAN", "program": "dft", "energy_above_hull_meV_per_atom": 55}, "notes_on_the_results": {"notes": ["By their coarse meshes of k-points, the list's energies can be several meV off.", "The magnetic order is undecided, since the lowest states are too close to rank with confidence. The values are for one of them. DFT often gives a metal weak moments that the real one lacks, so this one's may not be real.", "No state is clearly lower than this one, of those found from seven collinear starts. The list's distances and energies, per magnetic atom, are from rougher runs with fewer k-points, on the structure relaxed from parallel spins. With the full k-points, and relaxed only where that promised a gain, the best other state lies 0.7 meV per magnetic atom higher. Most of the moment lies outside the spheres of the atoms that count as magnetic, so these energies aren't couplings between those atoms' spins. One rougher run, whose opposed spins are slight within the atomic spheres, ended 2.6 meV per magnetic atom above parallel spins, and isn't counted among the other states. The atoms that count as magnetic here are half of the Ga."]}}